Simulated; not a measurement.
{"material": "SrSnO₃/LaSc₀.₇₅Lu₀.₂₅O₃ on SrSnO₃(001)", "family": "junctions of perovskite oxides", "design": {"substrate": "SrSnO3", "face": "001", "first": "SrSnO3", "second": "LaSc0.75Lu0.25O3"}, "junction": "SrSnO₃/LaSc₀.₇₅Lu₀.₂₅O₃ on SrSnO₃(001)", "structure": "perovskite", "substrate": "SrSnO₃", "face": "(001)", "method": {"program": "dft", "version": "0.2.0 for most permittivities and relaxations of superlattices", "settings": "PAW at 520 eV. Each layer is relaxed in r²SCAN as a strained bulk crystal. Its band edges are those of a dielectric-dependent hybrid, which is PBE0 with its share of exact exchange set once to the inverse of the layer's electronic permittivity in r²SCAN. r²SCAN adds the shifts from a finer k-mesh and from spin–orbit coupling. The potentials at the atoms of an r²SCAN superlattice line up the two layers, whose middles are held while the interfaces relax, and the barriers are the mean of its two interfaces'."}, "check_against_measurements": {"summary": "The barrier for holes was compared with five measured junctions (Schafranek et al., 2011; Treske et al., 2015; Baniecki et al., 2017; Kim et al., 2019; Hoffmann et al., 2026), which are too few for a verdict. Two of the five are photoemission values that their authors think 0.3 and 0.4 eV too small, and two more junctions were left out since laboratories disagree. Its mean error was 0.58 eV in a value, more than the measured values' mean size of 0.34 eV, and 0.43 eV in a change between two junctions, which beats predicting no change (0.73 eV) only through one of the five. Two barriers calculated as 1.1 eV were measured as 0.16 and 0.30 eV, and one calculated as −0.54 eV as 0.15 eV. HSE06, which hadn't been chosen beforehand, did better on the same five, with 0.37 eV in a value and 0.16 eV in a change. The barrier for electrons did worse than predicting no change, with a mean error of 1.2 eV on six junctions, whose values were derived from valence offsets and gaps, or from tunnelling fits that their authors call underestimates (Kim et al., 2017 and 2019; Cho et al., 2021). Alloys and the gaps are unchecked.", "properties": {"barrier for holes": {"bar": "missed, with too few cases, an error in a change of 0.43 eV, against a bar of 0.35 and 0.73 for predicting no change, and an error in a value of 0.58 eV, against a bar of 0.17", "least_change_taken_as_resolved": "0.75 eV"}}, "failed": {"barrier for electrons": "an error in a change of 0.83 eV, against a bar of 0.13 and 0.27 for predicting no change"}}, "warnings": "An alloy is one small ordered cell, the interfaces are undoped, and the atoms don't vibrate. Whether a layer could be grown, or would relax its strain, separate or take another structure, is untested. Each bulk layer keeps a centre of inversion, so a ferroelectric is calculated unpolarised. The superlattice's free planes can polarise. In five junctions with a titanate, barring their moves in the plane changed the r²SCAN line-up by up to 0.05 eV. Relaxed in the DFT code's r²SCAN, eleven alloys' lattice constants lay from 0.1% below to 0.8% above the interpolated ones, so an alloy's strains can be out by that much. Two B cations in equal amounts are in rock-salt order, whose gap may be far from a random alloy's. The layers share an AO plane at one interface and a BO₂ plane at the other, and the barriers are the mean of the two. Those planes leave no charge even where the cations' valences differ, so any electron gas is left out.", "definitions": "The barrier for electrons is the second layer's conduction edge less the first's, and that for holes is the first's valence edge less the second's. Of the four methods, the last is the result, and the only one that the check against measurements speaks of. The substrate only sets the lattice in the plane. Strain is positive under tension, against a lattice that in an alloy is interpolated linearly between calculated ones.", "barriers_from_the_first_layer_into_the_second_eV": {"r²SCAN": {"electrons": 2.193, "holes": -0.57}, "HSE06": {"electrons": 2.74, "holes": -0.482}, "dielectric-dependent hybrid": {"electrons": 2.632, "holes": -0.699}, "that hybrid with spin–orbit coupling": {"electrons": 2.635, "holes": -0.888}}, "calculated_alignment": "staggered (type II)", "layers": [{"material": "SrSnO₃", "is_an_ordered_model_of_an_alloy": false, "strains_along_the_cell_vectors_in_the_plane_percent": [0.0, 0.0], "principal_strains_in_the_plane_percent": [0.0, 0.0], "strain_along_the_growth_percent": -0.06, "mean_bonds_A": {"Sn–O": 2.06}, "mean_B_O_B_angles_degrees": {"in the plane": 158.3, "across the plane": 158.1}, "electronic_permittivity_r2scan": 3.98, "share_of_exact_exchange": 0.251, "orbitals_of_the_edges_r2scan": {"valence": {"O 2p": 0.992, "Sr 4p": 0.006}, "conduction": {"O 2s": 0.236, "O 2p": 0.208, "Sn 5s": 0.456, "Sr 4s": 0.007, "Sr 5s": 0.092}}, "gap_eV": {"r²SCAN": 2.631, "HSE06": 3.542, "dielectric-dependent hybrid": 4.276, "that hybrid with spin–orbit coupling": 4.281}, "structure_before_relaxing_A": {"symbols": ["O", "O", "O", "O", "O", "O", "O", "O", "O", "O", "O", "O", "Sn", "Sn", "Sn", "Sn", "Sr", "Sr", "Sr", "Sr"], "cell": [[5.723, 0.0, 0.0], [0.0, 5.723, 0.0], [0.0, 0.0, 8.094]], "positions": [[1.287675, 1.573825, -0.202339], [4.149175, 1.287675, 0.202339], [1.573825, 4.435325, -0.202339], [4.435325, 4.149175, 0.202339], [0.286166, 0.0, 2.0235], [2.575334, 2.8615, 2.0235], [1.287675, 1.573825, 4.249339], [4.149175, 1.287675, 3.844661], [1.573825, 4.435325, 4.249339], [4.435325, 4.149175, 3.844661], [-0.286166, 0.0, 6.0705], [3.147666, 2.8615, 6.0705], [0.0, 0.0, 0.0], [2.8615, 2.8615, 0.0], [0.0, 0.0, 4.047], [2.8615, 2.8615, 4.047], [2.8615, 0.0, 2.0235], [0.0, 2.8615, 2.0235], [2.8615, 0.0, 6.0705], [0.0, 2.8615, 6.0705]]}, "structure_after_relaxing_A": {"symbols": ["O", "O", "O", "O", "O", "O", "O", "O", "O", "O", "O", "O", "Sn", "Sn", "Sn", "Sn", "Sr", "Sr", "Sr", "Sr"], "cell": [[5.723, 0.0, 0.0], [0.0, 5.723, 0.0], [0.0, 0.0, 8.089537]], "positions": [[1.243903, 1.615774, 7.803698], [4.105403, 1.245726, 0.285839], [1.617597, 4.477274, 7.803698], [4.479097, 4.107226, 0.285839], [0.38416, 0.076092, 2.022384], [2.47734, 2.937592, 2.022384], [1.243903, 1.615774, 4.330608], [4.105403, 1.245726, 3.758929], [1.617597, 4.477274, 4.330608], [4.479097, 4.107226, 3.758929], [5.33884, -0.076092, 6.067153], [3.24566, 2.785408, 6.067153], [0.0, 0.0, -0.0], [2.8615, 2.8615, -0.0], [-0.0, 0.0, 4.044769], [2.8615, 2.8615, 4.044769], [2.892675, -0.151391, 2.022384], [-0.031175, 2.710109, 2.022384], [2.830325, 0.151391, 6.067153], [0.031175, 3.012891, 6.067153]]}}, {"material": "LaSc₀.₇₅Lu₀.₂₅O₃", "is_an_ordered_model_of_an_alloy": true, "strains_along_the_cell_vectors_in_the_plane_percent": [-0.95, -0.95], "principal_strains_in_the_plane_percent": [-0.95, -0.95], "strain_along_the_growth_percent": 0.85, "mean_bonds_A": {"Sc–O": 2.105, "Lu–O": 2.177}, "warning": "The spin–orbit shift of a valence edge with Lu 4f in it is r²SCAN's, and is too large. In LaLuO₃ the DFT code gives 0.21 eV in r²SCAN, and 0.04 eV in the hybrid itself.", "mean_B_O_B_angles_degrees": {"in the plane": 147.1, "across the plane": 146.8}, "electronic_permittivity_r2scan": 4.58, "share_of_exact_exchange": 0.218, "orbitals_of_the_edges_r2scan": {"valence": {"O 2p": 0.738, "Lu 4f": 0.23, "La 5d": 0.015, "La 4f": 0.005}, "conduction": {"O 2p": 0.023, "Sc 3d": 0.561, "Lu 5d": 0.05, "La 5d": 0.098, "La 4f": 0.268}}, "gap_eV": {"r²SCAN": 4.254, "HSE06": 5.8, "dielectric-dependent hybrid": 6.209, "that hybrid with spin–orbit coupling": 6.028}, "structure_before_relaxing_A": {"symbols": ["O", "O", "O", "O", "O", "O", "O", "O", "O", "O", "O", "O", "Sc", "Sc", "Sc", "Lu", "La", "La", "La", "La"], "cell": [[5.723, 0.0, 0.0], [0.0, 5.723, 0.0], [0.0, 0.0, 8.219031]], "positions": [[1.287675, 1.573825, -0.205459], [4.149175, 1.287675, 0.205459], [1.573825, 4.435325, -0.205459], [4.435325, 4.149175, 0.205459], [0.286174, 0.0, 2.054758], [2.575326, 2.8615, 2.054758], [1.287675, 1.573825, 4.314974], [4.149175, 1.287675, 3.904057], [1.573825, 4.435325, 4.314974], [4.435325, 4.149175, 3.904057], [-0.286174, 0.0, 6.164273], [3.147674, 2.8615, 6.164273], [0.0, 0.0, 0.0], [2.8615, 2.8615, 0.0], [0.0, 0.0, 4.109516], [2.8615, 2.8615, 4.109516], [2.8615, 0.0, 2.054758], [0.0, 2.8615, 2.054758], [2.8615, 0.0, 6.164273], [0.0, 2.8615, 6.164273]]}, "structure_after_relaxing_A": {"symbols": ["O", "O", "O", "O", "O", "O", "O", "O", "O", "O", "O", "O", "Sc", "Sc", "Sc", "Lu", "La", "La", "La", "La"], "cell": [[5.723, 0.0, 0.0], [0.0, 5.723, 0.0], [-0.023503, -0.010606, 8.241767]], "positions": [[1.165135, 1.66666, 7.807391], [4.049827, 1.179642, 0.43969], [1.649669, 4.532751, 7.802077], [4.534362, 4.045733, 0.434376], [0.57752, 0.183955, 2.050467], [2.270996, 3.048662, 2.009149], [1.082897, 1.696194, 4.592551], [4.026211, 1.100969, 3.636232], [1.673285, 4.611424, 4.605535], [4.6166, 4.0162, 3.649216], [5.121977, -0.194561, 6.1913], [3.4285, 2.663732, 6.232618], [0.0, -0.0, -0.0], [2.8615, 2.8615, -0.0], [-0.011752, -0.005303, 4.120883], [2.849748, 2.856197, 4.120883], [2.923111, -0.228964, 2.019957], [-0.066704, 2.616777, 2.029712], [2.776385, 0.218358, 6.22181], [0.0432, 3.095616, 6.212055]]}}], "superlattice": {"thicknesses_A": {"LaSc₀.₇₅Lu₀.₂₅O₃": 22.7, "SrSnO₃": 26.3}, "atoms_held": [1, 3, 6, 8, 11, 14, 17, 20, 23, 26, 29, 31, 34, 36, 39, 42, 45, 48, 51, 53, 56, 59, 63, 66, 70, 73, 76, 79, 82, 85, 89, 92, 95, 98, 102, 105, 108, 111, 115, 118], "structure_before_relaxing_A": {"symbols": ["O", "O", "O", "O", "O", "O", "O", "O", "O", "O", "O", "O", "O", "O", "O", "O", "O", "O", "O", "O", "O", "O", "O", "O", "O", "O", "O", "O", "O", "O", "O", "O", "O", "Sc", "Sc", "Sc", "Sc", "Sc", "Sc", "Sc", "Sc", "Lu", "Lu", "Lu", "La", "La", "La", "La", "La", "La", "La", "La", "La", "La", "La", "O", "O", "O", "O", "O", "O", "O", "O", "O", "O", "O", "O", "O", "O", "O", "O", "O", "O", "O", "O", "O", "O", "O", "O", "O", "O", "O", "O", "O", "O", "O", "O", "O", "O", "O", "O", "O", "O", "O", "Sn", "Sn", "Sn", "Sn", "Sn", "Sn", "Sn", "Sn", "Sn", "Sn", "Sn", "Sn", "Sn", "Sr", "Sr", "Sr", "Sr", "Sr", "Sr", "Sr", "Sr", "Sr", "Sr", "Sr", "Sr", "Sr"], "cell": [[5.723, 0.0, 0.0], [0.0, 5.723, 0.0], [-0.064633, -0.029166, 48.955854]], "positions": [[1.124005, 1.6481, 48.521479], [1.165135, 1.66666, 7.807391], [1.141632, 1.656054, 16.049158], [4.026324, 1.169036, 8.681457], [4.002821, 1.15843, 16.923224], [1.608539, 4.514191, 48.516165], [1.649669, 4.532751, 7.802077], [1.626166, 4.522145, 16.043844], [4.510859, 4.035127, 8.676143], [4.487356, 4.024521, 16.91791], [0.57752, 0.183955, 2.050467], [0.554017, 0.173349, 10.292234], [0.530514, 0.162743, 18.534001], [2.270996, 3.048662, 2.009149], [2.247493, 3.038056, 10.250916], [2.22399, 3.02745, 18.492683], [1.082897, 1.696194, 4.592551], [1.059394, 1.685588, 12.834318], [1.035891, 1.674982, 21.076085], [4.026211, 1.100969, 3.636232], [4.002708, 1.090363, 11.877999], [3.979205, 1.079757, 20.119766], [1.673285, 4.611424, 4.605535], [1.649782, 4.600818, 12.847302], [1.626279, 4.590212, 21.089069], [4.6166, 4.0162, 3.649216], [4.593097, 4.005594, 11.890983], [4.569594, 3.994988, 20.13275], [5.121977, 5.528439, 6.1913], [5.098474, 5.517833, 14.433067], [3.4285, 2.663732, 6.232618], [3.404997, 2.653126, 14.474385], [3.381494, 2.64252, 22.716152], [0.0, 0.0, 0.0], [5.699497, 5.712394, 8.241767], [5.675994, 5.701788, 16.483534], [2.837997, 2.850894, 8.241767], [2.814494, 2.840288, 16.483534], [5.711248, 5.717697, 4.120883], [5.687745, 5.707091, 12.36265], [5.664242, 5.696485, 20.604417], [2.849748, 2.856197, 4.120883], [2.826245, 2.845591, 12.36265], [2.802742, 2.834985, 20.604417], [2.923111, 5.494036, 2.019957], [2.899608, 5.48343, 10.261724], [2.876105, 5.472824, 18.503491], [5.656296, 2.616777, 2.029712], [5.632793, 2.606171, 10.271479], [5.60929, 2.595565, 18.513246], [2.776385, 0.218358, 6.22181], [2.752882, 0.207752, 14.463577], [0.0432, 3.095616, 6.212055], [0.019697, 3.08501, 14.453822], [-0.003806, 3.074404, 22.695589], [1.17927, 1.586608, 24.401404], [1.17927, 1.586607, 32.490941], [1.17927, 1.586607, 40.580478], [4.04077, 1.216559, 24.973082], [4.04077, 1.216559, 33.062619], [4.04077, 1.216559, 41.152156], [4.105403, 1.245726, 0.285839], [1.552964, 4.448108, 24.401404], [1.552964, 4.448108, 32.490941], [1.552964, 4.448108, 40.580478], [4.414464, 4.07806, 24.973082], [4.414464, 4.07806, 33.062619], [4.414464, 4.07806, 41.152156], [4.479097, 4.107226, 0.285839], [0.319527, 0.046926, 26.709627], [0.319527, 0.046926, 34.799164], [0.319527, 0.046926, 42.888701], [2.412707, 2.908425, 26.709627], [2.412707, 2.908425, 34.799164], [2.412707, 2.908426, 42.888701], [1.17927, 1.586608, 29.017851], [1.17927, 1.586608, 37.107388], [1.17927, 1.586607, 45.196925], [4.04077, 1.216559, 28.446172], [4.04077, 1.216559, 36.535709], [4.04077, 1.216559, 44.625246], [1.552964, 4.448108, 29.017851], [1.552964, 4.448108, 37.107388], [1.552964, 4.448108, 45.196925], [4.414464, 4.07806, 28.446172], [4.414464, 4.07806, 36.535709], [4.414464, 4.07806, 44.625246], [5.274207, 5.617742, 22.664859], [5.274207, 5.617742, 30.754396], [5.274207, 5.617742, 38.843933], [5.274207, 5.617742, 46.93347], [3.181027, 2.756242, 30.754396], [3.181027, 2.756242, 38.843933], [3.181027, 2.756242, 46.93347], [5.658367, 5.693834, 24.687243], [5.658367, 5.693834, 32.77678], [5.658367, 5.693834, 40.866317], [2.796867, 2.832333, 24.687243], [2.796867, 2.832334, 32.77678], [2.796867, 2.832334, 40.866317], [2.8615, 2.8615, -0.0], [5.658367, 5.693834, 28.732012], [5.658367, 5.693834, 36.821549], [5.658367, 5.693834, 44.911086], [2.796867, 2.832334, 28.732012], [2.796867, 2.832334, 36.821549], [2.796867, 2.832334, 44.911086], [2.828042, 5.542442, 26.709627], [2.828042, 5.542442, 34.799164], [2.828042, 5.542442, 42.888701], [5.627192, 2.680942, 26.709627], [5.627192, 2.680942, 34.799164], [5.627192, 2.680942, 42.888701], [2.765692, 0.122224, 22.664859], [2.765692, 0.122224, 30.754396], [2.765692, 0.122224, 38.843933], [2.765692, 0.122225, 46.93347], [-0.033458, 2.983724, 30.754396], [-0.033458, 2.983724, 38.843933], [-0.033458, 2.983724, 46.93347]]}, "structure_after_relaxing_A": {"symbols": ["O", "O", "O", "O", "O", "O", "O", "O", "O", "O", "O", "O", "O", "O", "O", "O", "O", "O", "O", "O", "O", "O", "O", "O", "O", "O", "O", "O", "O", "O", "O", "O", "O", "Sc", "Sc", "Sc", "Sc", "Sc", "Sc", "Sc", "Sc", "Lu", "Lu", "Lu", "La", "La", "La", "La", "La", "La", "La", "La", "La", "La", "La", "O", "O", "O", "O", "O", "O", "O", "O", "O", "O", "O", "O", "O", "O", "O", "O", "O", "O", "O", "O", "O", "O", "O", "O", "O", "O", "O", "O", "O", "O", "O", "O", "O", "O", "O", "O", "O", "O", "O", "Sn", "Sn", "Sn", "Sn", "Sn", "Sn", "Sn", "Sn", "Sn", "Sn", "Sn", "Sn", "Sn", "Sr", "Sr", "Sr", "Sr", "Sr", "Sr", "Sr", "Sr", "Sr", "Sr", "Sr", "Sr", "Sr"], "cell": [[5.723, 0.0, 0.0], [0.0, 5.723, 0.0], [-0.064633, -0.029166, 48.955854]], "positions": [[1.141203, 1.662302, 48.690306], [1.165135, 1.66666, 7.807391], [1.139821, 1.656516, 16.042289], [4.026324, 1.169036, 8.681457], [3.996836, 1.156244, 16.918591], [1.62819, 4.511785, 48.69307], [1.649669, 4.532751, 7.802077], [1.623492, 4.523065, 16.039776], [4.510859, 4.035127, 8.676143], [4.485683, 4.026415, 16.924987], [0.533105, 0.178517, 2.070057], [0.554017, 0.173349, 10.292234], [0.516612, 0.165544, 18.520099], [2.324125, 3.012502, 2.014764], [2.247493, 3.038056, 10.250916], [2.23408, 3.018769, 18.480145], [1.073365, 1.71332, 4.575904], [1.059394, 1.685588, 12.834318], [0.967069, 1.732706, 20.980737], [4.011182, 1.095466, 3.644331], [4.002708, 1.090363, 11.877999], [3.968153, 1.076882, 20.11388], [1.688019, 4.628768, 4.580808], [1.649782, 4.600818, 12.847302], [1.584211, 4.559964, 20.987268], [4.634051, 4.001984, 3.670206], [4.593097, 4.005594, 11.890983], [4.567066, 3.985896, 20.203232], [5.123528, 5.529439, 6.192997], [5.098474, 5.517833, 14.433067], [3.428487, 2.663079, 6.235025], [3.404997, 2.653126, 14.474385], [3.306538, 2.732931, 22.731397], [0.037811, -0.00016, -0.027201], [5.699497, 5.712394, 8.241767], [5.668953, 5.705805, 16.478995], [2.837997, 2.850894, 8.241767], [2.815098, 2.839747, 16.480923], [5.700026, 5.720106, 4.122476], [5.687745, 5.707091, 12.36265], [5.683883, 5.704267, 20.571557], [2.861543, 2.863577, 4.137607], [2.826245, 2.845591, 12.36265], [2.781033, 2.823519, 20.584432], [2.884646, 5.529787, 2.012313], [2.899608, 5.48343, 10.261724], [2.862178, 5.472653, 18.506933], [5.660295, 2.619067, 2.032816], [5.632793, 2.606171, 10.271479], [5.607073, 2.602599, 18.528769], [2.776896, 0.217935, 6.223674], [2.752882, 0.207752, 14.463577], [0.04421, 3.096463, 6.212595], [0.019697, 3.08501, 14.453822], [-0.007349, 3.08953, 22.583798], [1.146709, 1.628471, 24.337274], [1.17927, 1.586607, 32.490941], [1.180625, 1.582747, 40.573675], [4.030035, 1.214225, 25.062599], [4.04077, 1.216559, 33.062619], [4.040983, 1.214528, 41.148066], [4.068296, 1.260332, 0.425768], [1.530277, 4.428297, 24.346758], [1.552964, 4.448108, 32.490941], [1.551499, 4.445487, 40.572703], [4.42132, 4.079522, 25.043723], [4.414464, 4.07806, 33.062619], [4.415336, 4.075783, 41.147145], [4.468742, 4.08333, 0.42897], [0.355168, 0.062488, 26.706339], [0.319527, 0.046926, 34.799164], [0.324676, 0.045938, 42.890995], [2.386676, 2.915929, 26.717529], [2.412707, 2.908425, 34.799164], [2.404605, 2.90973, 42.881599], [1.187545, 1.582206, 29.032257], [1.17927, 1.586608, 37.107388], [1.192619, 1.583668, 45.200893], [4.052178, 1.224864, 28.44947], [4.04077, 1.216559, 36.535709], [4.043519, 1.222589, 44.601162], [1.552285, 4.444792, 29.027388], [1.552964, 4.448108, 37.107388], [1.558417, 4.440767, 45.201877], [4.409745, 4.087866, 28.445764], [4.414464, 4.07806, 36.535709], [4.412273, 4.075564, 44.600036], [5.217168, 5.553864, 22.696535], [5.274291, 5.616693, 30.753624], [5.274207, 5.617742, 38.843933], [5.270441, 5.60893, 46.917901], [3.185718, 2.757606, 30.755487], [3.181027, 2.756242, 38.843933], [3.223297, 2.742814, 46.934053], [5.635286, 5.710662, 24.690313], [5.658367, 5.693834, 32.77678], [5.659625, 5.691754, 40.86844], [2.817798, 2.833713, 24.708992], [2.796867, 2.832334, 32.77678], [2.79594, 2.830865, 40.865862], [2.83833, 2.871737, -0.016097], [5.665917, 5.695126, 28.733403], [5.658367, 5.693834, 36.821549], [5.652731, 5.69299, 44.916841], [2.797074, 2.831152, 28.738451], [2.796867, 2.832334, 36.821549], [2.805581, 2.831867, 44.902012], [2.838545, 5.528894, 26.744167], [2.828042, 5.542442, 34.799164], [2.828525, 5.539608, 42.88557], [5.624727, 2.676795, 26.733132], [5.627192, 2.680942, 34.799164], [5.627134, 2.676163, 42.883839], [2.746249, 0.157483, 22.63685], [2.768861, 0.121677, 30.764662], [2.765692, 0.122224, 38.843933], [2.768869, 0.133891, 46.909769], [-0.032354, 2.984686, 30.763295], [-0.033458, 2.983724, 38.843933], [-0.012978, 3.000602, 46.910585]]}}, "run_times": ["r²SCAN relaxation of a strained layer in the DFT code, 4 runs (20 atoms): 24 to 117 s each on 16 vCPUs (AMD EPYC, Intel Xeon).", "r²SCAN bands and permittivity of a strained layer in the DFT code, 2 runs (20 atoms): 63 to 111 s each on 16 vCPUs (AMD EPYC).", "r²SCAN, HSE06, dielectric-dependent hybrid and spin–orbit levels of a strained layer in the DFT code, 2 runs (20 atoms): 184 to 323 s each on 16 vCPUs (AMD EPYC, Intel Xeon).", "r²SCAN relaxation of the superlattice (120 atoms): 373 s on 16 vCPUs (Intel Xeon)."]}